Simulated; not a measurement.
{"fragment": "H2O", "formula": "H2O", "covered_by": "acac*, 3 in the cell, or 1.9 a nm²", "abbreviations": {"acac": "acetylacetonate, C5H7O2"}, "face": "Rh(111)", "about": "Part of a network of reactions for the thermal atomic layer deposition of Rh on itself. The slab was cut from the crystal at rev-vdW-DF2's lattice (a = 3.811 Å), and is 6.6 Å thick, with its lowest 50% of atoms held. In rev-vdW-DF2's tests of this slab with Cl, CO and an adatom, a finer k-mesh than the energies' moved an energy of adsorption by up to 0.01 eV (0.6%), a wider cell (where the site was the same) by 0.04 eV (2.1%), and more held layers by 0.06 eV (3.0%), where the percentages are of those energies' mean size. The clean slab has no moment in rev-vdW-DF2, but r²SCAN+rVV10 has a magnetic state that is 3 meV an atom lower, which isn't used.", "method": "Plane-wave PAW DFT in our DFT code. rev-vdW-DF2 made the structures and vibrations, from starts that learned potentials proposed, and r²SCAN+rVV10, optB88-vdW and RPBE are single points on those structures. optB88-vdW is close kin to rev-vdW-DF2, so their agreement shows little. RPBE has no dispersion, so it binds large fragments too weakly, to the slab and to each other. A star marks what is adsorbed. Energies are electronic, with no zero-point energy unless they say so. PET-MAD ran with D3 dispersion. The slab is Rh100, with its lowest 50 atoms held, in a cell of 1.57 nm² by 25 Å, with a dipole correction. Its k-mesh is 2×2 shifted for structures and 3×3 for energies, which are extrapolated from a Gaussian smearing of 0.2 eV. Each energy had a search for lower electronic states. rev-vdW-DF2's also tested for a magnet, and the other methods have spin only where it found one. In a bond or a structure the slab's atoms are marked (s) and the layer's (l), and z is from the slab's highest atom under the layer alone. Atoms count as bonded within 1.22 times the sum of their covalent radii plus 0.1 Å, and hollows of different stacking aren't told apart. Wavenumbers are with the slab held still, so by the reduced mass the stretch of a bond to one of its atoms is too low, by up to about half where that atom is much the lighter. The layer is held still too, so the stretch of a heavy atom's bond to one of its light atoms can be several times too low. The layer's copies are spectators, and whatever the equation names is added to them. Every structure has that same count, which stay whole on the slab but are arranged anew, and its energy is taken against the layer alone, as its own search arranged it, which needn't be the lowest way. What is added can squeeze the spectators into the rest of a small cell, which can cost more than on a wide face at this coverage. Only a metal atom that is added, bare or in a complex, may bond to spectators, and not if one of its ligands is their like. Any other bond to one counts as another species, and so as another step. Whether such a layer would form, or last at a process's temperature, isn't tested here.", "the_layer_alone_in_rev-vdW-DF2": {"copies_by_their_bonds": {"C to 1 Rh (×3); O to 1 Rh; O to 2 Rh": 3}}, "known_errors": ["Against 9 binding energies of H, O and small molecules on Ru, Rh and Ir, derived from measurements, the mean absolute error was 0.33 eV (29% of the mean size) in rev-vdW-DF2, 0.49 (43%) in r²SCAN+rVV10, 0.33 (29%) in optB88-vdW and 0.29 (25%) in RPBE. In rev-vdW-DF2, all of them were too strong. RPBE's error is mostly that of NH₃ and two alkanes, which it binds too weakly or not at all. In rev-vdW-DF2, 7 differences between them of over 0.2 eV (0.61 on average) were 25% off, and 100% had the right sign. So rev-vdW-DF2 missed our pass mark (0.2 eV and 25%, with differences under 50% off and 85% right in sign). Trends between faces are barely tested. No measured case had a halogen, a precursor or a large ligand, or was on Mo or a compound.", "That check is of clean faces. Among spectators only two values were checked, water's binding among O on Ru and CO's barrier to burning among O on Rh (with 0.44 of a layer, against the measured 0.5), and the mean absolute error was 0.18 eV (20% of the mean size) in rev-vdW-DF2, 0.33 (37%) in r²SCAN+rVV10, 0.18 (21%) in optB88-vdW and 0.27 (30%) in RPBE. These are too few for a pass.", "A lower arrangement may exist. A fragment that is no step's reactant has seldom had such a start.", "Of 161 random states and tops on covered faces, a search twice as long from another seed found one lower by over 0.1 eV for 29 (18%), by 1.12 eV at most, and only a higher one for 25. It found one for 1 of the 2 that had none.", "In 14 random cases with no spin in the narrower cells, VASP's r²SCAN+rVV10 gave the saddles' heights over their two ends within 0.008 eV of this program's on average (1.0% of their mean size), and 0.04 eV at worst."], "search": "The learned potential PET-MAD relaxed 69 starts, and then 32 changes to the lowest. Another learned potential relaxed the lowest again. DFT relaxed 4 of the proposed structures.", "reaction": "H2O(g) → H2O*", "its_energy_eV": {"covered": {"rev-vdW-DF2": -0.8, "r²SCAN+rVV10": -0.96, "optB88-vdW": -0.84, "RPBE": -0.19, "range": "0.77 eV, 110% of their mean size (0.16 eV without RPBE)", "signs": "agree"}, "clean": {"rev-vdW-DF2": -0.5, "r²SCAN+rVV10": -0.64, "optB88-vdW": -0.51, "RPBE": -0.08}}, "rise_from_the_clean_face_eV": {"rev-vdW-DF2": -0.3, "r²SCAN+rVV10": -0.32, "optB88-vdW": -0.32, "RPBE": -0.11, "range": "0.21 eV, 80% of their mean size (0.02 eV without RPBE)", "signs": "agree"}, "in_rev-vdW-DF2": {"bonded": "O to 1 Rh", "bonded_on_the_clean_face": "O to 1 Rh", "bonds_to_the_slab_Å": {"O1–Rh(s)": [2.23]}, "own_bonds_Å": {"O1–H2": 1.02, "O1–H3": 0.98}, "bader_charge_e": 0.07, "bader_charges_e": {"O1": -1.1, "H2": 0.61, "H3": 0.56}, "work_function_eV": {"the_layer_alone": 4.37, "with_it": 4.27}, "wavenumbers_cm-1": "94 218 268 425 620 978 1594 2855 3611", "to_the_nearest_spectators_Å": ["H2–O(l) 1.63", "H3–H(l) 2.18", "H3–O(l) 2.93"], "structure_Å": "O1 0.00 0.00 2.11; H2 -0.35 0.95 2.18; H3 -0.77 -0.57 2.33; Rh(s) 0.20 -0.19 -0.10; O(l) -0.97 2.44 1.93; H(l) -1.40 -2.64 2.55; O(l) -3.51 -1.26 1.57"}, "notes": ["Some of the clean face's values are from a cell of another width."], "run_times": ["a search for a fragment's layers with the learned potential PET-MAD (226 atoms): 5,466 s on 16 vCPUs (AMD EPYC).", "anneals by molecular dynamics, and relaxations with a learned potential, and not DFT (142 atoms): 129 s on one shared H100.", "relaxations with a learned potential, and not DFT, 2 runs (142 to 145 atoms): 2 s each on one shared H100.", "rev-vdW-DF2 relaxation of a slab in our DFT code, 9 runs (142 to 145 atoms): 173 to 2,047 s each on 16 vCPUs (AMD EPYC, Intel Xeon).", "a run of our DFT code that needed more memory (142 atoms): 953 s on 16 vCPUs (AMD EPYC).", "rev-vdW-DF2 single point on a slab in our DFT code, with a search for lower electronic states (142 atoms): 484 s on 32 vCPUs (AMD EPYC).", "a search for a fragment's poses with the learned potential PET-MAD (103 atoms): 349 s on 16 vCPUs (Intel Xeon).", "a search for a fragment's poses among spectators with the learned potential PET-MAD (145 atoms): 862 s on 16 vCPUs (Intel Xeon).", "rev-vdW-DF2 single point on a slab in our DFT code, with a search for lower electronic states, 3 runs (142 to 145 atoms): 87 to 1,418 s each on 16 vCPUs (AMD EPYC, Intel Xeon).", "r²SCAN+rVV10 single point on a slab in our DFT code, with a search for lower electronic states, 2 runs (142 to 145 atoms): 516 to 554 s each on 16 vCPUs (AMD EPYC, Intel Xeon).", "optB88-vdW single point on a slab in our DFT code, with a search for lower electronic states, 2 runs (142 to 145 atoms): 153 s each on 16 vCPUs (AMD EPYC).", "RPBE single point on a slab in our DFT code, with a search for lower electronic states, 2 runs (142 to 145 atoms): 143 to 247 s each on 16 vCPUs (AMD EPYC, Intel Xeon).", "rev-vdW-DF2 force constants of an adsorbate by finite differences in our DFT code (145 atoms): 846 s on 16 vCPUs (AMD EPYC)."]}